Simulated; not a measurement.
{"formula": "Gd3Cu3Sb4", "space_group": "I-43d", "property": "dielectric response", "method": {"name": "r²SCAN finite displacements for the vibrations and the Born charges, by forces and Berry phases, and PBEsol perturbation theory for the electronic permittivity, at 0 K, in its magnetic order and averaged over that order's domains", "program": "dft", "known_error": "In our tests on magnetic insulators, nearly all with a U, PBEsol's electronic permittivity on its own structures was typically 17% above the measured one (17 crystals, whose mean errors ran from 5 to 40%), and in CrN, where it stood in as it does here, both permittivities were about 35% above those of one measured film."}, "notes": ["The values leave out spin–orbit coupling.", "The remaining notes are on the crystal's structure and ground state.", "r²SCAN can choose the wrong magnetic order, or give one to a crystal that really has none."], "caution": "Some of these results are doubtful; see the notes after them.", "structure": {"cell": {"a": 9.616}, "sites": [["Gd", "12a", 0.375, 0, 0.25], ["Cu", "12b", 0.875, 0, 0.25], ["Sb", "16c", 0.0784, 0.0784, 0.0784]], "relaxed_in": "r²SCAN", "starting_structure": "a calculated one from the Materials Project"}, "values": {"static_permittivity": null, "electronic_permittivity": null, "ionic_permittivity": null, "refractive_index": null, "principal_refractive_indices": null, "birefringence": null, "reflectance_below_the_gap": null, "electronic_polarisability_Å3_per_formula_unit": null, "static_permittivity_tensor": null, "electronic_permittivity_tensor": null, "born_charges_e": null, "infrared_active_frequencies_cm-1": null, "permittivity_that_each_adds": null, "other_optical_frequencies_cm-1": null, "highest_polar_longitudinal_frequency_cm-1": null}, "ground_state": {"method": "r²SCAN", "program": "dft", "energy_above_hull_meV_per_atom": 0, "magnetic_order": "ferrimagnetic", "kind_of_order_is_decided_in_this_method": false}, "notes_on_the_results": {"notes": ["Those differ slightly, which adds to the error of any difference between the runs, and can by itself fail a check.", "Perturbation theory here doesn't take r²SCAN with spin, so the electronic permittivity is PBEsol's, on the same structure. HSE06 gave no electronic permittivity. The response to a field didn't converge with the k-points of our usual mesh, and no finer one was run. So PBEsol stood in for HSE06. In our tests PBEsol+U's value was 8 to 34% above HSE06's in seven magnets, and 81% in one with a narrow gap, so it doesn't compare well with another crystal's in HSE06.", "The numbers that follow are only as calculated, and are too unsure to count as results. In PBEsol the least direct gap is only 0.21 eV, under our limit of 0.3 eV, below which the response to a field may not be converged.", "Electronic permittivity ε∞, with the ions held: 30.97. Well below the gap and above the vibrations, the mean gives a refractive index of 5.565.", "Born charges in e, as means over directions: Gd +3.50 (principal values +3.13, +3.13 and +4.24), Cu −0.59 (principal values −0.77, −0.77 and −0.22), Sb −2.19 (principal values −2.50, −2.03 and −2.03).", "Static permittivity, with the ions free and the cell held: 38.2. Of the 7.26 that the ions add to the mean permittivity, 4.54 comes from the vibration at 126 cm⁻¹ (kinetic energy 55% Gd and 36% Sb) and 2.23 from that at 72 cm⁻¹ (75% Gd and 16% Cu). The polar vibrations' mean frequency, weighted by what each adds and taken over inverse squares, is 99 cm⁻¹.", "Optical vibrations at Γ, without the longitudinal shift, run from 66 to 198 cm⁻¹, and number 57. The lowest optical vibration's kinetic energy is 78% Gd and 16% Sb, and the highest one's 66% Cu and 34% Sb. With the field that a long polar wave brings, the polar vibrations reach 195 cm⁻¹ at most, so the highest frequency is still the 198 of one that isn't polar.", "A comparison in PBEsol, on the crystal relaxed again, gave no result. In PBEsol the least direct gap is only 0.26 eV, under our limit of 0.3 eV, below which the response to a field may not be converged. That relaxation, and any run in PBEsol with phonons or Berry phases, count in this record's times, but not in its values.", "The remaining notes are on the crystal's structure and ground state.", "The magnetic order is undecided, since the lowest states are too close to rank with confidence.", "The ground state's band edges weren't searched for again with spin–orbit coupling, so its gap with that may be too wide.", "In r²SCAN, a gap as narrow as this crystal's is often half the real one, or less."]}, "run_times": {"this_property": ["r²SCAN finite-difference Γ-point phonons with their ground state (20 atoms, 5×5×5 k-mesh, spin-polarised): 22 min on 16 vCPUs (AMD EPYC).", "r²SCAN single point with Berry-phase polarisation, 17 runs (20 atoms, 5×5×5 k-mesh, spin-polarised): 47 s to 3.7 min each on 16 vCPUs, summing to 33 min.", "HSE06 single point (20 atoms, 3×3×3 k-mesh, spin-polarised): 3.0 min on 16 vCPUs (Intel Xeon).", "HSE06 DFPT permittivity and Born charges with their ground state, with its SCF unconverged (20 atoms, 3×3×3 k-mesh, spin-polarised): 4.6 min on 32 vCPUs (Intel Xeon).", "HSE06 DFPT permittivity and Born charges with their ground state (20 atoms, 3×3×3 k-mesh, spin-polarised): 1.8 h on 32 vCPUs (Intel Xeon).", "PBEsol single point, 4 runs (20 atoms, spin-polarised): from 23 s (3×3×3 k-mesh) to 76 s (128 k-points) on 4 vCPUs (AMD EPYC), summing to 3.5 min.", "PBEsol single point with band energies, 6 runs (20 atoms, 5×5×5 k-mesh, spin-polarised): from 27 s (bands at 4 k-points) to 64 s (bands at 65 k-points) on 16 vCPUs, summing to 4.3 min.", "PBEsol DFPT permittivity and Born charges with their ground state, with its SCF unconverged (20 atoms, 5×5×5 k-mesh, spin-polarised): 15 min on 32 vCPUs (Intel Xeon).", "PBEsol DFPT permittivity and Born charges with their ground state (20 atoms, 5×5×5 k-mesh, 10×10×10 k-mesh for the field's response in a reduced basis, spin-polarised): 15 min on 32 vCPUs (AMD EPYC).", "PBEsol DFPT permittivity and Born charges with their ground state (20 atoms, 7×7×7 k-mesh, further k-points of its own for the field's response, spin-polarised): 5.8 min on 16 vCPUs (AMD EPYC).", "PBEsol relaxation (20 atoms, 4×4×4 k-mesh, spin-polarised, 5 steps): 31 s on 16 vCPUs (AMD EPYC).", "Together these used 94 vCPU-hours."]}}